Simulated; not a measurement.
{"formula": "Tc3Ru", "space_group": "P6_3/mmc", "property": "optical response and colour of a metal", "method": {"name": "r²SCAN", "program": "dft", "known_error": "In our tests on 21 metals, its reflectance near 633 nm missed the measured one by 4 percentage points in the median, but by 19 to 28 in copper, TiN and AuAl₂, and in an earlier test by 38 in VN."}, "notes": ["The spectrum is that of independent particles, without local fields or spin–orbit coupling. The free electrons' damping isn't calculated, but taken as 0.1 eV. The transitions between bands are smeared by 0.1 eV, and their lifetimes, which would smooth peaks and dips, are left out.", "A reflectance is a flat surface's at normal incidence, and the colour is that of its mirror reflection in daylight. They and ε are means over polarisations. The film is free-standing and has that mean ε, and the sunlight is AM1.5G. The sphere is far smaller than the wavelength, and a value for a range is a mean over photon energy. The dip is the lowest clear local minimum from 390 to 750 nm, and its place is only rough.", "The lowest plasmon is taken as the first energy at which ε₁ rises through zero with an ε₂ under 2, or under 5 if that zero is sharp. The strongest peak of energy loss can lie far higher. Over 8 eV ε₁ often grazes zero, so the plasmon can be many eV wide, and another zero could have counted. Its energy hasn't been tested against measurement."], "structure": {"cell": {"a": 5.467, "c": 4.33}, "sites": [["Tc", "6h", 0.8353, 0.6706, 0.25], ["Ru", "2c", "1/3", "2/3", 0.25]], "relaxed_in": "r²SCAN", "starting_structure": "a calculated one from the Materials Project"}, "values": {"unscreened_plasma_energy_of_free_electrons_eV": 7.36, "least_unscreened_plasma_energy_over_polarisations_eV": 6.59, "polarisation_of_plasmon_and_onset": "along c", "lowest_plasmon_eV": 11.05, "interband_onset_eV": null, "reflectance_percent": {"450 nm": 68, "550 nm": 61, "633 nm": 62, "650 nm": 62}, "permittivity_at_633_nm": {"ε1": 3.2, "ε2": 35}, "dip_in_reflectance": {"wavelength_nm": 570, "reflectance_percent": 60}, "interband_ε2": {"0.5 eV": 118, "0.75 eV": 61, "1 eV": 42, "1.25 eV": 36, "1.5 eV": 31, "2 eV": 34, "3 eV": 35, "5 eV": 12}, "colour_CIELAB": {"L*": 83, "a*": 1, "b*": -5, "C*": 5}, "sunlight_absorbed_by_an_opaque_piece_percent": 30, "daylight_through_a_10_nm_film_percent": 10, "width_of_hyperbolic_range_eV": 0.0, "absorption_of_a_small_sphere_in_water_um2_per_um3": {"400 to 700 nm": 6.4, "700 to 1350 nm": 3.3}, "mean_interband_ε2_from_800_to_2500_nm": 51}, "ground_state": {"method": "r²SCAN", "program": "dft", "energy_above_hull_meV_per_atom": 0, "magnetic_order": "none"}, "notes_on_the_results": {"notes": ["The free electrons' plasma energy is 7.36 eV (6.6 across c and 8.7 along c). The plasmon is given for light polarised along c, where the crystal conducts best. With the transitions between bands, the lowest plasmon lies at 11.05 eV, where that polarisation's ε₁ rises through zero and ε₂, with the free electrons' part, is 0.87.", "Up to 8 eV, the mean ε₂ of the transitions between bands has a local peak of 47 at 2.6 eV. For light polarised along c, the ε₂ of the transitions between bands is already over 1 at 0.3 eV, the lowest energy that is looked at, so no onset is given. A clear window, in which it stays under 1 just above the plasmon, is looked for only where the plasmon lies under 5 eV.", "At 633 nm, by axis, ε is 8.5 + 36i across c and −7.6 + 32i along c. Depending on the polarisation, it reflects 60% across c and 65% along c, a contrast of 5 points.", "The absorption of a small sphere of it in water has no strong, clear peak between 0.5 and 5 eV, but rises to 27 μm² per μm³ by 5 eV. The sphere's plasmon needs ε₁ near −3.5 and a small ε₂.", "From 1.49 eV to 2.63 eV, ε₁ is negative for one polarisation and positive for another. But to count as hyperbolic it has to be larger in size than ε₂ in both, and no such range is 0.05 eV wide. Within that stretch it comes nearest at 1.96 eV, where ε is 8.5 + 36i across c and −7.5 + 32i along c."]}, "run_times": {"this_property": ["r²SCAN single point with independent-particle optics (8 atoms, 640 k-points, 140 bands, k·p interpolation between the k-points): 48 s on 4 vCPUs (AMD EPYC)."]}}